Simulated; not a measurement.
{"title": "A matched pair for the selective deposition of In₂O₃: InMe₃, with no inhibitor, on TiN(100) and on SiO₂", "precursor": "InMe₃ [trimethylindium]", "series": ["Selective deposition: each precursor, with no inhibitor, on two surfaces. The first is bare TiN(100), and the second is amorphous SiO₂ with 4.1 OH per nm²"], "method": "Plane-wave PAW DFT, on periodic slabs. Learned potentials quenched any glass and proposed the poses and paths, and r²SCAN+rVV10 refined the lowest, so it gives the structures, bond lengths and charges. The other functionals' energies are single points on those structures, with hybrids only where the slab has a gap. A lower pose or path may exist, and only a few sorts of first reaction were searched.", "known_errors": "Such calculations failed our test of whether they predict a measured selectivity. A kinetic rule, which we fixed beforehand, turned their energies into a call of growth on one surface, on the other, or with no selectivity. It was right for 22 of 50 published cases (44%), where always saying “no selectivity” is right for 25. Of the 25 selective cases it got 6 and had 3 backwards, and it called 9 of the other 25 selective. Where all the functionals agreed it was right for 19 of 38. On 24 further cases it got 11, as does that same guess. This tests the slabs, the energies and that rule together, and says nothing of any one energy's accuracy. The simpler comparisons of rates that are given here weren't tested themselves, and neither they nor the methods' agreement should be read as a forecast of whether or where a film grows. Each surface is one small, ideal patch, which is taken to stay as it is. A rate is that of the most reactive site that was found, however scarce, so a face with few such sites can seem as reactive as one with many. Steps, grain boundaries, dirt, later reactions, the precursor's decomposition in the gas and the growth of nuclei are left out, so a ratio of first steps' rates isn't a film's selectivity. This method's transition states missed our check against measurements: r²SCAN+rVV10 put 18 of 19, mostly of small molecules on silicon and metals, lower against the gas than experiments do, and was off by 0.38 eV on average (76% of their mean size, or 3.7 decades in a rate at 250 °C), and rev-vdW-DF2 by 0.30 eV (59%). A second check judged r²SCAN+rVV10's mean errors by pass marks that we fixed beforehand. Its measurements are mostly of small molecules, and its desorptions mostly of weakly bound ones, near 200 K. The 55 free-energy barriers to desorption from metals were 22% off, mostly too high, which passes, but is no better than guessing one value for all (rev-vdW-DF2 was 30% off, mostly too low, and misses). Without Au and Ag r²SCAN+rVV10's error is 32%, which would miss. The 31 on bare oxides and graphite were 18% off, which passes (rev-vdW-DF2 was 29% off, and misses). The 20 prefactors of desorption were 1.5 decades off, mostly too high, which only just passes, but is no better than guessing one value for all. The 16 free-energy barriers to a first reaction on metals were 26% off, mostly too low, which misses (rev-vdW-DF2 was 26% off, mostly too low, and misses). The 14 free-energy barriers to a layer's decomposition on metals were 51% off, mostly too high, which misses, and is no better than guessing one value for all (rev-vdW-DF2 was 50% off, and misses). The worst was four times too high, in a perfect layer that left its fragments no free site, and 3 more layers gave no value. The 10 chances that a precursor reacts at a collision were 4.2 decades off, too high in 8, which misses, and is no better than guessing one value for all (rev-vdW-DF2 was 4.0 decades off, too high in 8, and misses). About half of those references are our estimates from the dose that saturates a face, whereas the calculation is for its best site. The 12 chances that H₂ or CH₄ reacts at a collision with a metal were 1.6 decades off, too high in 12, which passes (rev-vdW-DF2 was 1.0 decades off, too high in 10, and passes). The 43 full layers' densities were 27% off, which misses. On metals the outcome was right for 42 of 43 molecules that react on heating, and 18 of 27 that leave whole, which misses. Another 5 of its slowest cases hadn't ended. No rate was checked for a precursor of Mo, Ru or Hf, on a native oxide, or for any precursor on a layer. The SiO₂ slab isn't in its lowest form. The values here count from the slab as it was prepared, unless they say otherwise.", "definitions": "Energies are electronic ones, in eV, with no zero-point term. A binding energy, a top and a reaction energy count from the surface and the molecule apart, and are negative where they lie lower. A reaction's top is its highest saddle, or what stands in for one, and its products may lie higher still. Its barrier is that top above the whole molecule's bound state, as it's given. No barrier was searched between that state and the gas or a path's start, so the desorption barrier is taken as the binding's size. A reaction's values are those of the site where its path was followed, and its product may lie lower at another. A table of the fastest reaction's rates takes each method's own fastest at each temperature. A star marks what is bound to the surface, and ·H a molecule or ligand that has taken up a hydrogen.", "rates": {"about": "Rates are by transition-state theory, from each named method's energies on r²SCAN+rVV10's structures, with a value for each temperature. The spread is the range of the methods' logarithms. rev-vdW-DF2 and optB88-vdW are close kin, so their agreement shows little. Gases are ideal, with their translation, rigid rotation, symmetry number and spin. Calculated vibrations are r²SCAN+rVV10's harmonic ones, of the whole molecule and of the surface's light atoms that it engages. A small imaginary one counts as real, and any under 50 cm⁻¹ is raised to that. Estimated vibrations come from a rule of ours, which turns a gas's rigid motions into soft vibrations and is fitted to calculated ones, so their prefactors are only typical ones. On 919 calculated states, most of them outside that fit, it misses the free energy's thermal part by 12% on average (about 13-fold in a rate at 280 °C), and by far more with bulky ligands, so it's shifted to match a like calculated state where there is one. Every site is taken to cover 0.2 nm², to match the calculated one, to ignore its neighbours and to trap each molecule that strikes it while it's empty. Desorption follows from that by detailed balance. “At once” marks a constant over kT/h, about 10¹³ s⁻¹, where this theory fails and no spread is given. A reaction's rate is how fast an unreacted site is converted for good, if that were its only reaction. A product can fall back until its by-product leaves, or until a further step uses it up, which is assumed to take a second. Only the time that a site spends unreacted is counted, so a rate can exceed that step's. An H atom that splits off an arriving molecule on a metal is assumed not to return. The rate includes the wait for a molecule, so it can't exceed the collisions, and methods that all reach that limit may still differ on the barrier. Tunnelling, other conformers and a weakly bound molecule's free gliding are left out, so the spread isn't the whole error. These are single steps on an ideal face, and not rates of growth.", "celsius": [150, 250, 350], "pressures_Pa": {"precursor": 10}}, "surfaces": {"TiN(100)": {"is": "bare TiN(100)", "work_function_eV": {"r²SCAN+rVV10": 2.79}}, "SiO₂": {"is": "amorphous SiO₂ with 4.1 OH per nm²", "note": "This is one patch of 1.5 nm² of one glass, whose sites differ from each other and from other patches'. It has strained small rings, and hollows about 5 Å deep.", "slab's_band_edges_from_the_vacuum_eV": {"r²SCAN+rVV10": {"highest_filled": -8.15, "lowest_empty": -1.93}, "HSE06-D3(BJ)": {"highest_filled": -9.09, "lowest_empty": -1.75}}}}, "precursor_on_the_clean_surfaces": {"TiN(100)": {"cell": "1.16 nm², 104 atoms before the gas, 3×3 k-points and 510 eV", "whole_molecule": {"held_by": "1 bond between its In and the face's N", "shortest_distances_Å": {"its In to the face's N": 2.33}, "bader_charge_of_the_bound_molecule_e": -0.14, "binding_energy_eV": {"r²SCAN+rVV10": -1.48, "rev-vdW-DF2": -1.13, "optB88-vdW": -1.27, "spread": "0.35 eV (24%)"}, "vibrations": "calculated", "desorption": {"log10_prefactor_per_second_at_250_C": 18.1, "log10_rate_constant_per_second": {"r²SCAN+rVV10": [1.6, 4.8, 6.9], "rev-vdW-DF2": [5.8, 8.2, 9.8], "optB88-vdW": [4.2, 6.8, 8.6], "spread": [4.2, 3.4, 2.9]}}}, "fastest_reaction_by_r²SCAN+rVV10_at_250_C": {"equation": "InMe₃ → InMe₂* + Me*", "doubts": ["Some of these results are doubtful; see the notes after them."], "sort": "scission of its In–Me bond", "lengths_at_its_top_Å": {"In–C, parting": 2.92}, "bader_charge_of_the_gas's_atoms_at_its_end_e": -0.89, "barrier_eV": {"r²SCAN+rVV10": 0.64, "rev-vdW-DF2": 0.64, "optB88-vdW": 0.6, "spread": "0.04 eV (6%)"}, "top_eV": {"r²SCAN+rVV10": -0.85, "rev-vdW-DF2": -0.5, "optB88-vdW": -0.67, "spread": "0.35 eV (41%)"}, "reaction_energy_eV": {"r²SCAN+rVV10": -1.25, "rev-vdW-DF2": -0.82, "optB88-vdW": -1.05, "spread": "0.43 eV (34%)"}, "vibrations": "calculated", "log10_prefactor_per_second_at_250_C": 13.0, "notes_on_the_results": {"doubts": ["By r²SCAN+rVV10 at 250 °C its product mostly falls back, so its rate rests on the assumed further step, and would be higher if that is quicker.", "Its reaction energy is that of a lower form of the product, to which no way was calculated."]}}, "log10_rate_of_the_fastest_reaction_per_site_per_second": {"r²SCAN+rVV10": [-2.5, -2.7, -3.8], "rev-vdW-DF2": [-5.0, -6.8, -6.6], "optB88-vdW": [-2.6, -4.5, -5.4], "spread": [2.5, 4.1, 2.8]}, "other_reactions": [{"equation": "InMe₃ → C₃H₈In* + H*, by C–H scission, with the H going to the face's N", "r²SCAN+rVV10": {"top_eV": -0.19, "reaction_energy_eV": -0.22}, "notes_on_the_results": {"doubts": ["At 250 °C its product mostly falls back."]}}, {"equation": "InMe₃ → C₃H₈In* + H*, by C–H scission, on the face's metal atoms", "r²SCAN+rVV10": {"top_eV": 0.33, "reaction_energy_eV": -0.53}}]}, "SiO₂": {"cell": "1.45 nm², 101 atoms before the gas, 1×1 k-points and 540 eV", "whole_molecule": {"held_by": "1 bond between its In and the face's O", "shortest_distances_Å": {"its In to the face's O": 2.47}, "bader_charge_of_the_bound_molecule_e": 0.03, "binding_energy_eV": {"r²SCAN+rVV10": -0.85, "rev-vdW-DF2": -0.62, "optB88-vdW": -0.82, "HSE06-D3(BJ)": -0.8, "ωB97M-V": -0.85, "spread": "0.23 eV (27%)"}, "vibrations": "calculated", "desorption": {"log10_prefactor_per_second_at_250_C": 17.9, "log10_rate_constant_per_second": {"r²SCAN+rVV10": [9.2, 10.9, 12.0], "rev-vdW-DF2": [11.9, "at once", "at once"], "optB88-vdW": [9.6, 11.2, 12.3], "HSE06-D3(BJ)": [9.8, 11.4, 12.4], "ωB97M-V": [9.2, 10.9, 12.0], "spread": [2.7, null, null]}}}, "fastest_reaction_by_r²SCAN+rVV10_at_250_C": {"equation": "O–H* + InMe₃ → O–InMe₂* + CH₄", "sort": "exchange of its Me with the face's O–H", "lengths_at_its_top_Å": {"O–H, parting": 1.18, "In–C, parting": 2.36, "H–C, forming": 1.48, "In–O, forming": 3.19}, "barrier_eV": {"r²SCAN+rVV10": 0.23, "rev-vdW-DF2": 0.13, "optB88-vdW": 0.14, "HSE06-D3(BJ)": 0.23, "ωB97M-V": 0.44, "spread": "0.31 eV (135%)"}, "top_eV": {"r²SCAN+rVV10": -0.62, "rev-vdW-DF2": -0.5, "optB88-vdW": -0.67, "HSE06-D3(BJ)": -0.57, "ωB97M-V": -0.41, "spread": "0.26 eV (42%)"}, "reaction_energy_with_the_by_product_in_the_gas_eV": {"r²SCAN+rVV10": -1.96, "rev-vdW-DF2": -1.82, "optB88-vdW": -2.0, "HSE06-D3(BJ)": -1.85, "ωB97M-V": -1.85, "spread": "0.18 eV (9%)"}, "desorption_barrier_of_the_by_product_eV": {"r²SCAN+rVV10": 0.15, "rev-vdW-DF2": 0.12, "optB88-vdW": 0.19, "HSE06-D3(BJ)": 0.16, "ωB97M-V": 0.16, "spread": "0.07 eV (47%)"}, "vibrations": "calculated", "log10_prefactor_per_second_at_250_C": 12.7}, "log10_rate_of_the_fastest_reaction_per_site_per_second": {"r²SCAN+rVV10": [4.3, 4.2, 3.8], "rev-vdW-DF2": [4.2, 3.7, 3.0], "optB88-vdW": [4.3, 4.2, 4.0], "HSE06-D3(BJ)": [4.3, 4.1, 3.5], "ωB97M-V": [3.8, 2.9, 2.3], "spread": [0.5, 1.3, 1.7]}}}, "comparison": {"about": "These are calculated steps on ideal slabs, and no forecast of whether or where a film grows, even where the methods agree. A rule that we built on such steps called 22 of 50 published cases of selective deposition rightly (44%), where always saying “no selectivity” gets 25. What follows comes from the same states as the rates above. The precursor's uptake is how often an empty site gains it for at least a second. Where the bound molecule stays that long, every collision is assumed to count, less any that a calculated saddle before that state turns back. Otherwise it's the collisions times the chance of its likeliest reaction that leaves its central atom there. It has a range where a product can fall back or carry that atom off, or where the whole molecule, if it ignored its neighbours, would fill most sites but leaves within a second, as the further step that uses that state up takes a second or no time. Where r²SCAN+rVV10 has a by-product leave within that second, its calculated exit is the further step, and gives no range.", "log10_of_the_precursor's_uptake_on_TiN(100)_over_that_on_SiO₂": {"r²SCAN+rVV10": ["-4.1 to 0.0", "-6.8 to 0.1", "-7.6 to 0.4"], "rev-vdW-DF2": ["-9.2 to -0.3", "-10.4 to -0.6", "-9.6 to -0.5"], "optB88-vdW": ["-6.5 to 0.0", "-8.8 to -0.1", "-9.5 to -0.3"], "spread": [5.1, 3.6, 2.0]}, "at_250_C": "By r²SCAN+rVV10, on TiN(100) the precursor is taken up by reacting (InMe₃ → InMe₂* + Me*), at about 10^-3 s⁻¹, or at about 10^4 s⁻¹ if that product, which can fall back, is used up at once. On SiO₂ the precursor is taken up by reacting (O–H* + InMe₃ → O–InMe₂* + CH₄), at about 10^4 s⁻¹. Its calculated uptake is left undecided between the two by all 3 methods."}, "run_times": {"about": "Measured hours of all the calculations that this pair draws on, most of which other records share. A card is a GPU.", "programs": ["dft", "dft", "PET-MAD-S 1.6.0", "simple-dftd3 1.7"], "r²SCAN+rVV10": {"core_hours": 432.36}, "rev-vdW-DF2": {"core_hours": 59.86}, "optB88-vdW": {"core_hours": 64.1}, "HSE06-D3(BJ)": {"core_hours": 7.1}, "ωB97M-V": {"core_hours": 18.04, "card_hours": 0.01}, "searches, and other runs": {"core_hours": 123.09, "card_hours": 0.05}}}